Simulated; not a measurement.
{"formula": "NbAl3", "space_group": "I4/mmm", "property": "relaxed structure and ground state", "method": {"name": "r²SCAN", "program": "ABINIT 10.8.3", "in_general": "The crystal is relaxed with density functional theory in ABINIT, a plane-wave PAW code, using r²SCAN, a meta-GGA functional, with spin. DFT starts from a learned potential's guess (PET-MAD or PET-OMat) where that lies near the starting structure, and from the starting structure too where the guess goes far. A few collinear magnetic orders are tried wherever a moment survives, and the relaxation keeps the starting symmetry unless such an order lowers it. All this is at 0 K, for perfectly ordered crystals, without zero-point energy, spin–orbit coupling, a Hubbard U or long-range dispersion forces. ABINIT's PAW files are the JTH set, which was made with PBE."}, "structure": {"cell": {"a": 3.834, "c": 8.583}, "sites": [["Nb", "2a", 0, 0, 0], ["Al", "2b", 0, 0, 0.5], ["Al", "4d", 0, 0.5, 0.25]], "relaxed_in": "r²SCAN", "starting_structure": "a calculated one from the Materials Project", "before_relaxation": {"space_group": "I4/mmm", "cell": {"a": 3.834, "c": 8.585}, "sites": [["Nb", "2a", 0, 0, 0], ["Al", "2b", 0, 0, 0.5], ["Al", "4d", 0, 0.5, 0.25]]}}, "values": {"volume_Å3_per_atom": 15.77, "density_g_per_cm3": 4.58, "formation_energy_eV_per_atom": -0.483, "band_gap_eV": 0.0, "magnetic_order": "none"}, "notes_on_the_results": {"notes": ["Relaxed NbAl₃: space group I4/mmm, 4 atoms in the primitive cell, 15.77 Å³ per atom, 4.58 g/cm³", "Neighbours: Nb has 12 Al (4 at 2.71 and 8 at 2.88 Å) [cuboctahedron]. Al1 has 4 Nb at 2.71 Å and 8 Al at 2.88 Å [cuboctahedron]. Al2 has 8 Al (4 at 2.71 and 4 at 2.88 Å) and 4 Nb at 2.88 Å [cuboctahedron]. The shortest Nb–Nb distance is 3.83 Å.", "Formation energy: −0.483 eV per atom, from bcc Nb (space group Im-3m) and fcc Al (space group Fm-3m).", "Magnetism: no moments survive from a start with parallel spins.", "Band gap (r²SCAN): none, as the valence and conduction bands overlap, by at least 0.32 eV. The density of states at the Fermi level, averaged over about 0.1 eV, is 0.13 per eV per atom."]}, "run_times": {"this_calculation": ["ABINIT, r²SCAN single point (4 atoms, 75 k-points, spin-polarised, light settings): 42 s on 16 vCPUs (Intel Xeon).", "The learned potential PET-OMat, finite-difference Hessian to precondition DFT's relaxation, 3 runs (4 atoms): 9 to 10 s each on 4 vCPUs (AMD EPYC), summing to 29 s.", "ABINIT, r²SCAN relaxation, 3 runs (4 atoms, 2 steps): from 47 s (147 k-points) to 1.8 min (2,025 k-points) on 16 vCPUs (Intel Xeon), summing to 3.7 min.", "ABINIT, r²SCAN single point with band energies (4 atoms, 800 k-points, bands at 743 k-points): 98 s on 16 vCPUs (Intel Xeon).", "Together these used 98 vCPU-minutes."]}}